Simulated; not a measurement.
{"formula": "RbSrAsS4", "space_group": "P2_1/m", "property": "effective masses", "method": {"name": "r²SCAN+rVV10 without spin–orbit coupling or phonons, as the bare bands' conductivity masses, averaged over each edge's carriers at 300 K", "program": "The DFT code and BoltzTraP2 26.3.1", "known_error": "In our tests against HSE06 with spin–orbit coupling, r²SCAN's mean masses were 8% off for the electrons of 12 semiconductors and 13% off for the holes of nine, which were mostly too light."}, "notes": ["A carrier's mass is the harmonic mean over directions.", "The distance to the next band is the least at one k-point, among the states within 0.1 eV of the edge.", "Coordinates of k are in the reciprocal axes of the conventional cell.", "The remaining notes are on the crystal's structure and ground state.", "The gap in r²SCAN+rVV10 is typically 20 to 30% too narrow, by our tests."], "values": {"electron_mass_mₑ": 0.91, "electron_masses_by_direction_mₑ": {"along b": 0.51, "at 7° from the normal to the ab plane": 1.3, "at 7° from a": 1.8}, "electron_density_of_states_mass_mₑ": 0.97, "effective_density_of_conduction_states_at_300_K_per_cm3": 2.4e+19, "conduction_bottom_at": "zone-boundary point k = (0.5, 0, 0)", "distance_to_the_next_conduction_band_eV": 0.25, "hole_mass_mₑ": 1.1, "hole_masses_by_direction_mₑ": {"along b": 0.38, "at 2° from [10−1]": 12, "at 19° from [101]": 22}, "hole_density_of_states_mass_mₑ": 3.4, "effective_density_of_valence_states_at_300_K_per_cm3": 1.6e+20, "valence_top_at": "zone-boundary point k = (0.5, 0, 0)", "distance_to_the_next_valence_band_eV": 0.07}, "structure": {"cell": {"a": 6.756, "b": 6.772, "c": 8.945, "beta": 107.81}, "sites": [["Rb", "2e", 0.2202, 0.25, 0.4311], ["Sr", "2e", 0.2661, 0.25, 0.9497], ["As", "2e", 0.7027, 0.25, 0.8099], ["S", "2e", 0.8827, 0.25, 0.0574], ["S", "2e", 0.8982, 0.25, 0.6589], ["S", "4f", 0.5025, 0.0035, 0.2331]], "relaxed_in": "r²SCAN+rVV10", "starting_structure": "a calculated one from the Alexandria database"}, "ground_state": {"method": "r²SCAN+rVV10", "program": "dft", "energy_above_hull_meV_per_atom": 0, "magnetic_order": "none"}, "run_times": {"this_property": ["r²SCAN+rVV10 single point with band energies, 6 runs (14 atoms, 24 k-points): from 8 s (bands at 48 k-points) to 15 s (bands at 320 k-points) on 16 vCPUs (AMD EPYC), summing to 75 s.", "BoltzTraP2, band interpolation and Boltzmann transport (14 atoms, 7 bands, 732 irreducible k-points): 37 s on 4 vCPUs (AMD EPYC).", "Together these used 22 vCPU-minutes."]}}